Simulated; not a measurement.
{"formula": "TlSbF6", "space_group": "R-3m", "property": "Seebeck coefficient against doping and temperature", "of": {"carriers": "electrons"}, "method": {"name": "Boltzmann equation at a constant relaxation time, on HSE06's bands with spin–orbit coupling, as our own script fitted them to its levels and r²SCAN's", "program": "The DFT code and BoltzTraP2 26.3.1", "known_error": "In our only tests with gaps over 1 eV in r²SCAN, on three oxides and TiCoSb, whose gaps reach 2.2 eV, it fell short of all 14 measured coefficients, typically by a third."}, "notes": ["BoltzTraP2 interpolated the bands from 173 k-points that symmetry leaves distinct, and misses further points near the edges by about 1 meV.", "Each mass is that of one parabolic band with as many electrons and the same conductivity or Seebeck coefficient.", "The values without an axis are for grains of all orientations side by side.", "While one sign of carrier conducts, the coefficient depends on how the relaxation time changes with energy, and not on its length. The second set of values has scattering in proportion to the density of states, which in doped crystals missed measurements by more, nearly always falling short, and sometimes had the wrong sign.", "The highest power factor is sought among the dopings of 10¹⁷ to 10²¹ per cm³ that give the coefficient the carriers' own sign, and leave the Fermi level within 0.5 eV of the gap.", "Doping only moves the Fermi level in the static crystal's bands, which is crude at 10²¹ per cm³. Phonon drag and polarons are left out, and whether the crystal can be so doped or so heated isn't calculated.", "The remaining notes are on the crystal's structure and ground state.", "A real form can lie above another if it is made at high pressure or temperature. DFT can also misrank two forms, as r²SCAN puts rutile above anatase, and hcp Co above bcc.", "Without spin–orbit coupling, the gap in r²SCAN of a halide of Tl or Pb is typically about 10% too narrow."], "caution": "The crystal's structure or ground state is in some doubt; see the notes after the results.", "values": {"net_doping_per_cm3": [1e+18, 1e+19, 1e+20, 1e+21], "seebeck_coefficient_microvolt_per_K": {"300 K": [-572, -375, -187, -57], "600 K": [-665, -467, -272, -107], "900 K": [-718, -520, -324, -143]}, "seebeck_coefficient_with_scattering_by_density_of_states_microvolt_per_K": {"300 K": [-518, -322, -141, -23], "600 K": [-606, -408, -216, -52], "900 K": [-657, -459, -263, -85]}, "seebeck_coefficient_by_axis_microvolt_per_K": {"a": {"300 K": [-572, -375, -188, -58], "600 K": [-666, -468, -274, -109], "900 K": [-720, -522, -326, -146]}, "c": {"300 K": [-571, -374, -186, -55], "600 K": [-661, -463, -269, -100], "900 K": [-712, -514, -317, -135]}}, "conductivity_over_relaxation_time_1e18_per_ohm_m_s": {"300 K": [0.032, 0.32, 3.1, 27], "600 K": [0.029, 0.29, 2.8, 25], "900 K": [0.025, 0.25, 2.5, 22]}, "conductivity_over_relaxation_time_by_axis_1e18_per_ohm_m_s": {"a": {"300 K": [0.036, 0.36, 3.5, 30], "600 K": [0.033, 0.33, 3.2, 28], "900 K": [0.029, 0.29, 2.9, 25]}, "c": {"300 K": [0.024, 0.24, 2.3, 20], "600 K": [0.021, 0.21, 2.1, 18], "900 K": [0.018, 0.18, 1.8, 15]}}, "fermi_level_above_the_conduction_band_bottom_eV": {"300 K": [-0.11, -0.05, 0.02, 0.18], "600 K": [-0.27, -0.15, -0.03, 0.16], "900 K": [-0.46, -0.28, -0.1, 0.13]}, "conductivity_mass_in_electron_masses": {"300 K": [0.89, 0.89, 0.9, 1.1], "600 K": [0.97, 0.98, 0.99, 1.1], "900 K": [1.1, 1.1, 1.1, 1.3]}, "seebeck_mass_in_electron_masses": {"300 K": [1.8, 1.8, 1.9, 1.9], "600 K": [1.9, 1.9, 1.9, 1.9], "900 K": [1.9, 1.9, 1.9, 1.9]}, "highest_power_factor_over_relaxation_time_1e10_W_per_m_K2_s": {"300 K": 12, "600 K": 30, "900 K": 45}, "doping_at_that_power_factor_per_cm3": {"300 K": 2e+20, "600 K": 5e+20, "900 K": 8e+20}, "seebeck_coefficient_at_that_power_factor_microvolt_per_K": {"300 K": -136, "600 K": -147, "900 K": -162}, "gap_of_these_bands_eV": 5.57}, "structure": {"cell": {"a": 7.754, "c": 7.717}, "sites": [["Tl", "3a", 0, 0, 0], ["Sb", "3b", 0, 0, 0.5], ["F", "18h", 0.114, 0.886, 0.6451]], "relaxed_in": "r²SCAN", "starting_structure": "a calculated one from the Materials Project"}, "ground_state": {"method": "r²SCAN", "program": "dft", "energy_above_hull_meV_per_atom": 6, "magnetic_order": "none"}, "notes_on_the_results": {"notes": ["The bands are r²SCAN's, corrected by a fit to HSE06's own levels at 46 k-points. Near the edges the fit misses a point that is left out of it by about 2 meV, on average.", "The bands have a gap of 5.57 eV, against a gap of 4.86 eV in r²SCAN with spin–orbit coupling.", "Within 0.3 eV of their bottom, the conduction bands have minima at the zone-boundary point k = (0.5, 0, 0.5) (3 valleys). Here k is in the reciprocal axes of the conventional cell. Valleys with a barrier of under 15 meV between them count as one.", "The remaining notes are on the crystal's structure and ground state.", "The crystal lies 6 meV per atom above another structure of this formula, one built by analogy with a form of TlAsF₆, in space group R-3."]}, "run_times": {"this_property": ["r²SCAN+SOC single point with band energies, 2 runs (8 atoms, 80 k-points): 8 s (bands at 44 k-points) and 13 s (bands at 169 k-points) on 16 vCPUs (AMD EPYC).", "r²SCAN+SOC single point with band energies, 2 runs (8 atoms, 80 k-points): 10 s (bands at 12 k-points) and 23 s (bands at 4 k-points) on 4 vCPUs (Intel Xeon).", "Gaussian-process model of a hybrid's correction to the bands, 3 runs: 1 s each on 4 vCPUs (AMD EPYC), summing to 3 s.", "HSE06+SOC single point with band energies, 2 runs (8 atoms, 54 k-points, light settings): 61 s (bands at 15 k-points) and 80 s (bands at 19 k-points) on 16 vCPUs (AMD EPYC).", "BoltzTraP2, band interpolation and Boltzmann transport (8 atoms, 2 bands, 173 irreducible k-points): 4 s on 4 vCPUs (AMD EPYC).", "BoltzTraP2, band interpolation and search for valleys (8 atoms, 2 bands, 173 irreducible k-points): 2 s on 4 vCPUs (AMD EPYC).", "Together these used 46 vCPU-minutes."]}}